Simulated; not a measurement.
{"formula": "SrF2", "space_group": "Fm-3m", "property": "the electronic and static permittivities, Born charges and optical vibrations at Γ", "method": {"name": "the dielectric response, starting from the crystal as relaxed in RPBE", "program": "our DFT code", "run_in": "RPBE", "as_run": ["Our DFT code calculated the response to a field and the vibrations at Γ by perturbation theory in RPBE, for the relaxed crystal."], "by_quantity": ["birefringence: RPBE, of the electrons alone, at long wavelengths; in size", "refractive index: RPBE, of the electrons alone, at long wavelengths"], "in_general": "Perturbation theory gives the electronic permittivity and, except in most magnets, the Born charges. Where it can't take the ground state's functional, another stands in. Harmonic vibrations give the ions' part. Against measurements, r²SCAN's electronic permittivity was typically 5% off (HSE06's 2%), at worst 31% high or 66% low, and the top frequency 3%. Across 120 crystals, r²SCAN's static permittivity was typically 4% off below 20, and 21% above. Our DFT code gives the electrons' response and force constants. A repeat uses VASP. Our own scripts take slopes where runs give only forces or Berry phases, impose symmetry and sum rules, find the modes, and apply Gonze and Lee's formulas."}, "notes": ["Our DFT code calculated the response to a field and the vibrations at Γ by perturbation theory in RPBE, for the relaxed crystal."], "structure": {"cell": {"a": 5.964}, "sites": [["Sr", "4a", 0, 0, 0], ["F", "8c", 0.25, 0.25, 0.25]], "relaxed_in": "RPBE", "starting_structure": "a measured one from the Crystallography Open Database"}, "values": {"electronic_permittivity": 2.16, "static_permittivity": 9.1, "refractive_index": 1.47, "birefringence": 0, "lowest_optical_vibration_at_Γ_in_cm⁻¹": 171, "highest_vibration_at_Γ_without_the_longitudinal_shift_in_cm⁻¹": 254, "highest_vibration_at_Γ_with_the_longitudinal_shift_in_cm⁻¹": 350}, "notes_on_the_results": {"notes": ["Electronic permittivity ε∞, with the ions held: 2.16. Well below the gap and above the vibrations, the mean gives a refractive index of 1.470.", "Born charges in e, as means over directions: Sr +2.40, F −1.20.", "Static permittivity, with the ions free and the cell held: 9.08. The ions' part comes from the vibration at 171 cm⁻¹, whose kinetic energy is 70% F and 30% Sr.", "Optical vibrations at Γ, without the longitudinal shift, in cm⁻¹: 171* (×3), 254 (×3). Those marked * are infrared-active. The lowest one's kinetic energy is 70% F and 30% Sr, and the highest one's 100% F. With the field that a long polar wave brings, the highest frequency in any direction is 350 cm⁻¹, and that vibration's kinetic energy is 70% F and 30% Sr."]}, "run_times": {"this_calculation": ["Our DFT code, RPBE DFPT Γ-point phonons, permittivity and Born charges with their ground state (3 atoms, 6×6×6 k-mesh): 6 s on 4 vCPUs (Intel Xeon)."]}}